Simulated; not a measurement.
{"formula": "MgIn2SnO6", "space_group": "R3", "property": "Seebeck coefficient against doping and temperature", "of": {"carriers": "electrons"}, "method": {"name": "Boltzmann equation at a constant relaxation time, on r²SCAN's bands with spin–orbit coupling", "program": "The DFT code and BoltzTraP2 26.3.1", "known_error": "In our only tests with gaps over 1 eV in r²SCAN, on three oxides and TiCoSb, whose gaps reach 2.2 eV, it fell short of all 14 measured coefficients, typically by a third."}, "notes": ["BoltzTraP2 interpolated the bands from 206 k-points that symmetry leaves distinct, and misses further points near the edges by about 1 meV.", "Each mass is that of one parabolic band with as many electrons and the same conductivity or Seebeck coefficient.", "The values without an axis are for grains of all orientations side by side.", "While one sign of carrier conducts, the coefficient depends on how the relaxation time changes with energy, and not on its length. The second set of values has scattering in proportion to the density of states, which in doped crystals missed measurements by more, nearly always falling short, and sometimes had the wrong sign.", "The highest power factor is sought among the dopings of 10¹⁷ to 10²¹ per cm³ that give the coefficient the carriers' own sign, and leave the Fermi level within 0.5 eV of the gap.", "Doping only moves the Fermi level in the static crystal's bands, which is crude at 10²¹ per cm³. Phonon drag and polarons are left out, and whether the crystal can be so doped or so heated isn't calculated.", "The remaining notes are on the crystal's structure and ground state.", "The gap in r²SCAN is typically 20 to 30% too narrow, by our tests."], "caution": "Some of these results are doubtful; see the notes after them.", "values": {"net_doping_per_cm3": [1e+18, 1e+19, 1e+20, 1e+21], "seebeck_coefficient_microvolt_per_K": {"300 K": [-316, -138, -37, null], "600 K": [-406, -215, -72, null], "900 K": [-460, -266, -103, null]}, "seebeck_coefficient_with_scattering_by_density_of_states_microvolt_per_K": {"300 K": [-267, -100, -19, null], "600 K": [-356, -169, -41, null], "900 K": [-407, -216, -63, null]}, "seebeck_coefficient_by_axis_microvolt_per_K": {"a": {"300 K": [-316, -138, -37, null], "600 K": [-406, -215, -72, null], "900 K": [-460, -266, -103, null]}, "c": {"300 K": [-316, -138, -37, null], "600 K": [-406, -215, -72, null], "900 K": [-460, -266, -103, null]}}, "conductivity_over_relaxation_time_1e18_per_ohm_m_s": {"300 K": [0.11, 1.1, 9.6, null], "600 K": [0.11, 1.0, 9.5, null], "900 K": [0.1, 1.0, 9.3, null]}, "conductivity_over_relaxation_time_by_axis_1e18_per_ohm_m_s": {"a": {"300 K": [0.11, 1.1, 9.8, null], "600 K": [0.11, 1.1, 9.6, null], "900 K": [0.1, 1.0, 9.4, null]}, "c": {"300 K": [0.11, 1.1, 9.3, null], "600 K": [0.1, 1.0, 9.2, null], "900 K": [0.099, 0.98, 9.0, null]}}, "fermi_level_above_the_conduction_band_bottom_eV": {"300 K": [-0.03, 0.06, 0.29, null], "600 K": [-0.11, 0.02, 0.28, null], "900 K": [-0.22, -0.03, 0.27, null]}, "conductivity_mass_in_electron_masses": {"300 K": [0.26, 0.26, 0.29, null], "600 K": [0.27, 0.27, 0.3, null], "900 K": [0.28, 0.28, 0.3, null]}, "seebeck_mass_in_electron_masses": {"300 K": [0.25, 0.25, 0.26, null], "600 K": [0.25, 0.25, 0.27, null], "900 K": [0.26, 0.26, 0.27, null]}, "highest_power_factor_over_relaxation_time_1e10_W_per_m_K2_s": {"300 K": 2.0, "600 K": 5.7, "900 K": 10}, "doping_at_that_power_factor_per_cm3": {"300 K": 1e+19, "600 K": 3e+19, "900 K": 6e+19}, "seebeck_coefficient_at_that_power_factor_microvolt_per_K": {"300 K": -130, "600 K": -133, "900 K": -135}, "gap_of_these_bands_eV": 2.5}, "structure": {"cell": {"a": 5.382, "c": 14.298}, "sites": [["Mg", "3a", 0, 0, 0], ["In", "3a", 0, 0, 0.2148], ["In", "3a", 0, 0, 0.7151], ["Sn", "3a", 0, 0, 0.5041], ["O", "9b", 0.0169, 0.7134, 0.6021], ["O", "9b", 0.0214, 0.3772, 0.7702]], "relaxed_in": "r²SCAN", "starting_structure": "a calculated one from the Alexandria database"}, "ground_state": {"method": "r²SCAN", "program": "dft", "energy_above_hull_meV_per_atom": 19, "magnetic_order": "none"}, "notes_on_the_results": {"notes": ["The bands have a gap of 2.50 eV, against a gap of 2.50 eV without spin–orbit coupling.", "Within 0.3 eV of their bottom, the conduction bands have minima at Γ (one valley).", "A null Seebeck coefficient at one doping is where the Fermi level would lie over 0.5 eV beyond the gap, which wasn't calculated."]}, "run_times": {"this_property": ["r²SCAN+SOC single point with band energies, 3 runs (10 atoms, 98 k-points): from 15 s (bands at 60 k-points) to 28 s (bands at 150 k-points) on 16 vCPUs (Intel Xeon), summing to 58 s.", "BoltzTraP2, band interpolation and Boltzmann transport (10 atoms, 20 bands, 206 irreducible k-points): 15 s on 4 vCPUs (AMD EPYC).", "BoltzTraP2, band interpolation and search for valleys (10 atoms, 20 bands, 206 irreducible k-points): 5 s on 4 vCPUs (AMD EPYC).", "Together these used 17 vCPU-minutes."]}}